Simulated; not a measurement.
{"formula": "Y2ZnS4", "space_group": "Pnma", "property": "surface energy and band edges", "of": {"face": "(1 0 0)", "termination": "Y, with 2 S at 0.89 Å beneath it as cut"}, "method": {"name": "r²SCAN on a slab, with HSE06 for the band edges that are marked so", "program": "dft", "known_error": "In our tests on ten faces, ionisation energies were on average 0.4 eV off in HSE06 and 0.8 in r²SCAN, and up to 1.1 and 1.7 too low (MgO), and seven faces' affinities 0.3 and 0.4 eV off on average, and up to 0.9 and 1.2; the surface energy is untested."}, "notes": ["The band edges are the crystal's own, and leave out the face's states in the gap.", "The cut breaks 12.1 Y–S (2.76 to 2.78 Å) bonds per nm², for the two new faces together.", "The slab is bare and stoichiometric. A learned potential (PET-OMat) chose its cut and starting positions, from which r²SCAN relaxed it, with its middle held. A reconstruction may have been missed.", "The remaining notes are on the crystal's structure and ground state.", "The gap in r²SCAN is typically 20 to 30% too narrow, by our tests."], "caution": "Some of these results are doubtful; see the notes after them.", "values": {"surface_energy_J_per_m2": 0.83, "ionisation_energy_eV": 6.68, "electron_affinity_eV": 3.91, "ionisation_energy_hse06_eV": 7.07, "electron_affinity_hse06_eV": 3.69, "gap_at_face_eV": 2.4, "filled_surface_states_above_valence_top_eV": 0.37, "tensile_surface_stress_averaged_over_directions_N_per_m": -2.5, "outer_atoms_move_out_from_slab_middle_A": {"Y": -1.51}}, "structure": {"cell": {"a": 13.518, "b": 7.892, "c": 6.306}, "sites": [["Y", "4a", 0, 0, 0], ["Y", "4c", 0.2336, 0.25, 0.4947], ["Zn", "4c", 0.4081, 0.25, 0.912], ["S", "4c", 0.0687, 0.25, 0.7414], ["S", "4c", 0.4096, 0.25, 0.2738], ["S", "8d", 0.1679, 0.5158, 0.2463]], "relaxed_in": "r²SCAN", "starting_structure": "a calculated one from the Materials Project", "slab": {"atoms": 56, "thickness_A": 27.0, "surface_cell": {"a": 6.31, "b": 7.89, "gamma": 90.0}}}, "ground_state": {"method": "r²SCAN", "program": "dft", "energy_above_hull_meV_per_atom": 17, "magnetic_order": "none"}, "notes_on_the_results": {"notes": ["Relaxing moves Y atoms by up to 1.7 Å, so the values are of a face that has rearranged, and may no longer end as it was cut.", "The remaining notes are on the crystal's structure and ground state.", "Learned potentials relaxed some other structures of this formula and put them higher, and DFT didn't calculate them, so one may still be lower."]}, "run_times": {"this_property": ["The learned potential PET-OMat, first guess at the structure, which DFT may not use (28 atoms): 9 s on 4 vCPUs (Intel Xeon).", "The learned potential PET-OMat, screening and relaxations of candidate slabs, 4 runs (at most 128 atoms): from 71 s (1 face) to 13 min (13 faces) on 16 vCPUs, summing to 17 min.", "r²SCAN relaxation in a fixed cell, 8 runs (cell with vacuum): from 25 s (28 atoms, 9 k-points, 5 steps) to 2.5 min (168 atoms, 4 k-points, 6 steps) on 16 vCPUs, summing to 9.1 min.", "r²SCAN single point, 9 runs (cell with vacuum): from 18 s (56 atoms, 12 k-points) to 2.1 min (168 atoms, 4 k-points) on 16 vCPUs, summing to 8.1 min.", "r²SCAN single point, 5 runs: from 32 s (28 atoms, 24 k-points) to 71 s (28 atoms, 12 k-points, cell with vacuum) on 4 vCPUs (Intel Xeon), summing to 3.6 min.", "r²SCAN single point (28 atoms, 32 k-points): 33 s on 4 vCPUs (Intel Xeon 6975P-C).", "r²SCAN single point with band energies, 4 runs (cell with vacuum): from 2.0 min (56 atoms, 12 k-points, bands at 16 k-points) to 9.7 min (168 atoms, 4 k-points, bands at 14 k-points) on 16 vCPUs (Intel Xeon), summing to 23 min.", "r²SCAN single point with band energies (28 atoms, 18 k-points, bands at 1 k-point): 31 s on 4 vCPUs (Intel Xeon).", "HSE06 single point (28 atoms, 18 k-points): 22 s on 32 vCPUs (AMD EPYC).", "HSE06 single point, 4 runs (cell with vacuum): from 49 s (56 atoms, 2 k-points) to 3.3 min (112 atoms, 1 k-point) on 16 vCPUs (Intel Xeon), summing to 8.5 min.", "Together these used 18 vCPU-hours.", "These runs were for 4 cuts of its faces together."]}}